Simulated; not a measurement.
{"formula": "Fr2RbRuF6", "space_group": "Fm-3m", "property": "band gap", "method": {"name": "HSE06, without phonons or spin–orbit coupling", "program": "dft", "known_error": "In our one test on a magnet of a 4d or 5d metal HSE06's gap was about 2 eV wider than the measured one, and in 44 magnetic insulators of 3d metals it missed by 0.7 eV on average."}, "notes": ["Excitations within a partly filled d shell can absorb light far below this gap.", "Spin–orbit coupling, which is left out, may change this gap.", "An atomic sphere holds only a third to three quarters of a 4d or 5d ion's spin.", "The remaining notes are on the crystal's structure and ground state.", "Nearly all the compounds of Fr from which the hull is built are copies of like elements' compounds, so a missing competing phase is likelier than usual.", "The magnetic orders were compared without spin–orbit coupling, which is strong on Ru, and can change which is lowest.", "r²SCAN can choose the wrong magnetic order, or give one to a crystal that really has none."], "caution": "The crystal's structure or ground state is in some doubt; see the notes after the results.", "structure": {"cell": {"a": 9.363}, "sites": [["Fr", "8c", 0.25, 0.25, 0.25], ["Rb", "4a", 0, 0, 0], ["Ru", "4b", 0.5, 0.5, 0.5], ["F", "24e", 0.2856, 0, 0]], "relaxed_in": "r²SCAN", "starting_structure": "a guess, made by putting other elements into another crystal's structure, with its cell estimated from like compounds, by learned potentials and a fit to DFT's volumes"}, "values": {"band_gap_eV": 2.66, "gap_type": "direct", "valence_top_at": "X", "conduction_bottom_at": "X", "least_direct_gap_eV": 2.66, "band_gap_with_spin_orbit_eV": null, "sizes_of_the_largest_moments_within_atomic_spheres_μB": {"Ru": 0.66}}, "ground_state": {"method": "r²SCAN", "program": "dft", "energy_above_hull_meV_per_atom": 0, "band_gap_eV": 0.81, "band_gap_with_spin_orbit_eV": 0.79, "magnetic_order": "ferromagnetic", "kind_of_order_is_decided_in_this_method": false}, "notes_on_the_results": {"notes": ["Both edges belong to the minority spin.", "HSE06 with spin–orbit coupling isn't set up here for magnets. The change that the coupling makes in r²SCAN would leave a gap of 2.64 eV, but what it does to this partly filled shell there needn't hold in HSE06.", "The remaining notes are on the crystal's structure and ground state.", "The magnetic order is undecided, since the lowest states are too close to rank with confidence.", "A distortion to a lower symmetry strains the crystal by up to 0.9% and shifts atoms by up to 0.03 Å, which is averaged out in the structure that is given."]}, "run_times": {"this_property": ["HSE06 single point with band energies (10 atoms, 75 k-points, bands at 4 k-points, spin-polarised): 22 s on 32 vCPUs (Intel Xeon)."]}}